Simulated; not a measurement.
{"formula": "LaPt3Ge2", "space_group": "P6_3/mmc", "property": "electric field gradients and quadrupole couplings", "method": {"name": "r²SCAN", "program": "dft", "known_error": "These runs use's own PAW data, which differ from the ground state's."}, "notes": ["The gradients are for atoms at rest. Vzz is the tensor's principal value of largest size. A coupling is the size of eQVzz/h, for the isotope's tabulated quadrupole moment Q (Stone, IAEA, INDC(NDS)-0833, 2021). A site's number counts its element's sites in the structure's order.", "Spin–orbit coupling is left out, which can move the gradients at and beside Pt. In our tests it moved some heavy elements' by next to nothing, and Bi's in Bi₂Se₃ by over half."], "caution": "Some of these results are doubtful; see the notes after them.", "values": {"sites": {"La": {"Vzz_1e21_V_per_m2": -3.39, "asymmetry": 0.0, "isotope": "139La", "quadrupole_coupling_size_MHz": 16.9, "highest_NQR_line_MHz": 3.62}, "Pt1": {"Vzz_1e21_V_per_m2": 13.5, "asymmetry": 0.0, "Vzz_axis": "along c"}, "Pt2": {"Vzz_1e21_V_per_m2": 6.98, "asymmetry": 0.0, "Vzz_axis": "along c (towards a neighbouring Ge)"}, "Ge": {"Vzz_1e21_V_per_m2": 4.79, "asymmetry": 0.0, "isotope": "73Ge", "quadrupole_coupling_size_MHz": 22.7, "highest_NQR_line_MHz": 3.78}}}, "structure": {"cell": {"a": 4.327, "c": 13.906}, "sites": [["La", "2b", 0, 0, 0.25], ["Pt", "2a", 0, 0, 0], ["Pt", "4f", "1/3", "2/3", 0.0894], ["Ge", "4f", "1/3", "2/3", 0.606]], "relaxed_in": "r²SCAN", "starting_structure": "a calculated one from the Alexandria database"}, "ground_state": {"method": "r²SCAN", "program": "dft", "energy_above_hull_meV_per_atom": 90, "magnetic_order": "none"}, "notes_on_the_results": {"notes": ["At Pt2, a coarser mesh of k-points changes the gradient by 8%.", "By Löwdin's projections in the DFT code, Pt1's d orbitals hold 9.04 electrons, and dxy + dx²−y² − (dxz + dyz)/2 − dz² is −0.03, with z along the axis of Vzz; Pt2's d orbitals hold 8.96 electrons, and dxy + dx²−y² − (dxz + dyz)/2 − dz² is −0.10, with z along the axis of Vzz. These counts move charge from anions to cations, so they compare only between sites with like neighbours, and to about 0.03 electron. A positive imbalance makes Vzz more positive, but uneven p orbitals, which aren't counted, often outweigh it.", "The gradient at Pt1 and Pt2 is what is left of large parts that cancel.", "At La and Ge, a coarser mesh of k-points may change the gradient by up to a quarter, or by 0.04 × 10²¹ V/m² where it is small.", "We haven't compared a gradient at Pt1 and Pt2 with measurement, so the known error doesn't cover it.", "The remaining notes are on the crystal's structure and ground state.", "Another structure of this formula, one from Alexandria in space group C2/m, lies 76 meV per atom below the crystal."]}, "run_times": {"this_property": ["r²SCAN single point with electric field gradients (12 atoms, 1,125 k-points): 38 s on 4 vCPUs (Intel Xeon).", "r²SCAN single point with electric field gradients on a coarser k-mesh as a check (12 atoms, 576 k-points): 18 s on 4 vCPUs (Intel Xeon).", "r²SCAN single point (12 atoms, 576 k-points): 60 s on 4 vCPUs (Intel Xeon).", "Together these used 7.7 vCPU-minutes."]}}